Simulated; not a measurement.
{"formula": "CuNi9O10", "space_group": "P-1", "property": "electric field gradients and quadrupole couplings", "method": {"name": "r²SCAN+U (U = 2.4 eV on Ni)", "program": "our DFT code", "known_error": "In our tests on 74 crystals, none a known magnet or with a U, 83 quadrupole couplings lay typically 10% from the measured ones, but small ones can be far off, and in four salts with nearly degenerate d orbitals Fe's Mössbauer splittings were mostly 1.6 to 3 times too large."}, "notes": ["The gradients are for atoms at rest. Vzz is the tensor's principal value of largest size. A coupling is the size of eQVzz/h, for the isotope's tabulated quadrupole moment Q (Stone, IAEA, INDC(NDS)-0833, 2021). A site's number counts its element's sites in the structure's order.", "The gradients are those of the magnetic state, whose order, uneven filling of the orbitals or slight distortion can give a site a gradient or an asymmetry that the structure's symmetry forbids. Where it makes a site's atoms differ, the largest is given. An NQR line leaves out the hyperfine field of that order, which would split it.", "The remaining notes are on the crystal's structure and ground state.", "r²SCAN binds monovalent Cu in oxides too weakly against divalent Cu and the metal, by about 0.1 eV for each Cu atom in our test against measurement. So it makes Cu₂O unstable against CuO and Cu, though the real one is stable.", "r²SCAN+U can choose the wrong magnetic order, or give one to a crystal that really has none."], "caution": "Some of these results are doubtful; see the notes after them.", "structure": {"cell": {"a": 5.111, "b": 5.928, "c": 6.589, "alpha": 102.6, "beta": 97.57, "gamma": 105.79}, "sites": [["Cu", "1a", 0, 0, 0], ["Ni", "1c", 0, 0.5, 0], ["Ni", "2i", 0.2, 0.9004, 0.4004], ["Ni", "2i", 0.2018, 0.4017, 0.3992], ["Ni", "2i", 0.3971, 0.2959, 0.8013], ["Ni", "2i", 0.4002, 0.796, 0.7998], ["O", "2i", 0.0973, 0.4475, 0.6988], ["O", "2i", 0.1001, 0.9492, 0.7015], ["O", "2i", 0.2918, 0.8568, 0.097], ["O", "2i", 0.3158, 0.3713, 0.1069], ["O", "2i", 0.4986, 0.2472, 0.4988]], "relaxed_in": "r²SCAN+U (U = 2.4 eV on Ni)", "starting_structure": "a calculated one from the Materials Project"}, "values": {"sites": {"Cu": {"Vzz_1e21_V_per_m2": -18.7, "asymmetry": 0.63, "Vzz_axis": "towards a neighbouring O", "isotope": "63Cu", "quadrupole_coupling_size_MHz": 99.3, "highest_NQR_line_MHz": 52.8}, "Ni1": {"Vzz_1e21_V_per_m2": 2.51, "asymmetry": 0.55, "isotope": "61Ni", "quadrupole_coupling_size_MHz": 9.84, "highest_NQR_line_MHz": 5.17}, "Ni2": {"Vzz_1e21_V_per_m2": -0.92, "asymmetry": 0.03, "isotope": "61Ni", "quadrupole_coupling_size_MHz": 3.58, "highest_NQR_line_MHz": 1.79}, "Ni3": {"Vzz_1e21_V_per_m2": 2.05, "asymmetry": 0.03, "isotope": "61Ni", "quadrupole_coupling_size_MHz": 8.04, "highest_NQR_line_MHz": 4.02}, "Ni4": {"Vzz_1e21_V_per_m2": -2.59, "asymmetry": 0.81, "isotope": "61Ni", "quadrupole_coupling_size_MHz": 10.1, "highest_NQR_line_MHz": 5.59}, "Ni5": {"Vzz_1e21_V_per_m2": 1.69, "asymmetry": 0.29, "isotope": "61Ni", "quadrupole_coupling_size_MHz": 6.63, "highest_NQR_line_MHz": 3.36}, "O1": {"Vzz_1e21_V_per_m2": 0.195, "asymmetry": 0.4, "isotope": "17O", "quadrupole_coupling_size_MHz": 0.121, "highest_NQR_line_MHz": 0.035}, "O2": {"Vzz_1e21_V_per_m2": 1.1, "asymmetry": 0.42, "isotope": "17O", "quadrupole_coupling_size_MHz": 0.684, "highest_NQR_line_MHz": 0.199}, "O3": {"Vzz_1e21_V_per_m2": 2.12, "asymmetry": 0.22, "isotope": "17O", "quadrupole_coupling_size_MHz": 1.31, "highest_NQR_line_MHz": 0.39}, "O4": {"Vzz_1e21_V_per_m2": -1.67, "asymmetry": 0.38, "isotope": "17O", "quadrupole_coupling_size_MHz": 1.03, "highest_NQR_line_MHz": 0.302}, "O5": {"Vzz_1e21_V_per_m2": -0.45, "asymmetry": 0.15, "isotope": "17O", "quadrupole_coupling_size_MHz": 0.28, "highest_NQR_line_MHz": 0.084}}}, "ground_state": {"method": "r²SCAN+U", "program": "our DFT code", "energy_above_hull_meV_per_atom": 26, "magnetic_order": "ferrimagnetic", "kind_of_order_is_decided_in_this_method": false}, "notes_on_the_results": {"notes": ["By Löwdin's projections, Cu's d orbitals hold 9.35 electrons, and dxy + dx²−y² − (dxz + dyz)/2 − dz² is −0.55, with z along the axis of Vzz. These counts move charge from anions to cations, so they compare only between sites with like neighbours, and to about 0.03 electron. A positive imbalance makes Vzz more positive, but uneven p orbitals, which aren't counted, often outweigh it.", "The gradient at Ni1, Ni2, Ni3, Ni4 and Ni5 is less sure than the known error says. In our repeats of gradients over 0.3 × 10²¹ V/m² that passed our other checks, our DFT code's and VASP's sizes differed by over a quarter at 17 of 48 sites of Ni and 12 of 44 of Ir, against 4% of all others.", "Where the asymmetry is near 1, Vzz's sign and axis say little.", "The remaining notes are on the crystal's structure and ground state.", "The magnetic order is undecided, since the lowest states are too close to rank with confidence.", "The gap depends on the order: in r²SCAN+U and on the same k-points, another state, with opposed spins and no net moment, has a gap that is 0.06 eV wider.", "The crystal has moments on Cu, which has no U, and in our tests on such compounds the gap in r²SCAN+U was typically a third of HSE06's."]}, "run_times": {"this_property": ["Our DFT code, r²SCAN+U single point with electric field gradients (20 atoms, 280 k-points, spin-polarised): 98 s on 16 vCPUs (AMD EPYC).", "Our DFT code, r²SCAN+U single point (20 atoms, 280 k-points, spin-polarised): 1.9 min on 16 vCPUs (AMD EPYC).", "Together these used 56 vCPU-minutes."]}}